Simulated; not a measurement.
{"formula": "Cu2FeGeS4", "space_group": "I-4", "property": "Bader charges", "method": {"name": "r²SCAN, with Bader's analysis of the density", "program": "our DFT code", "known_error": "In our tests on over 100 crystals, our DFT code's and VASP's mean charges of an element differed by 0.01 e in the median, and by about 0.3 e at most, in perchlorates, where our DFT code's match a calculation with all the electrons."}, "notes": ["A Bader charge is not an oxidation state: in a salt it's usually smaller, and in an alloy it also counts how the atoms share the space.", "Our own script averages the atoms' charges, and gives any maximum of the density on a bond between two like atoms of a non-metal or metalloid to those atoms.", "The remaining notes are on the crystal's structure and ground state.", "r²SCAN can choose the wrong magnetic order, or give one to a crystal that really has none."], "caution": "The crystal's structure or ground state is in some doubt; see the notes after the results.", "structure": {"cell": {"a": 5.264, "c": 10.653}, "sites": [["Cu", "2a", 0, 0, 0], ["Cu", "2c", 0, 0.5, 0.25], ["Fe", "2b", 0, 0, 0.5], ["Ge", "2d", 0, 0.5, 0.75], ["S", "8g", 0.2485, 0.2543, 0.6264]], "relaxed_in": "r²SCAN", "starting_structure": "a calculated one from the Alexandria database"}, "values": {"mean_charges_e": {"Cu": 0.56, "Fe": 1.05, "Ge": 1.32, "S": -0.87}, "mean_basin_volumes_Å3": {"Cu": 13.6, "Fe": 12.9, "Ge": 13.5, "S": 23.5}}, "ground_state": {"method": "r²SCAN", "program": "our DFT code", "energy_above_hull_meV_per_atom": 0, "magnetic_order": "antiferromagnetic"}, "notes_on_the_results": {"notes": ["The remaining notes are on the crystal's structure and ground state.", "Without a U, the gap in r²SCAN of a compound with moments on an open d shell can be several times too narrow."]}, "run_times": {"this_property": ["Our DFT code, r²SCAN single point with Bader charges (16 atoms, 140 k-points, spin-polarised): 98 s on 16 vCPUs (AMD EPYC)."]}}